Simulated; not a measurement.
{"formula": "Hf5Mn4Cu", "space_group": "P4/mmm", "property": "Bader charges", "method": {"name": "r²SCAN, with Bader's analysis of the density", "program": "our DFT code", "known_error": "In our tests on over 100 crystals, our DFT code's and VASP's mean charges of an element differed by 0.01 e in the median, and by about 0.3 e at most, in perchlorates, where our DFT code's match a calculation with all the electrons."}, "notes": ["Sites are numbered by element in the order of the structure's list, and are given only where an element's atoms differ by 0.05 e or more.", "A Bader charge is not an oxidation state: in a salt it's usually smaller, and in an alloy it also counts how the atoms share the space.", "Our own script averages the atoms' charges, and gives any maximum of the density on a bond between two like atoms of a non-metal or metalloid to those atoms.", "Electrons between the atoms, as in an electride, count as an atom's unless the density has a maximum there.", "The values leave out spin–orbit coupling.", "The remaining notes are on the crystal's structure and ground state.", "r²SCAN can give a metal moments that are too large, or that the real one lacks, and can choose the wrong order.", "r²SCAN's large moments on Mn made several metals' volumes over 5% too large in our tests."], "caution": "The crystal's structure or ground state is in some doubt; see the notes after the results.", "values": {"mean_charges_e": {"Hf": 1.06, "Mn": -1.03, "Cu": -1.16}, "charges_of_unlike_sites_e": {"Hf1": 0.86, "Hf2": 1.01, "Hf3": 1.2, "Mn1": -0.82, "Mn2": -1.25}, "mean_basin_volumes_Å3": {"Hf": 15.6, "Mn": 18.0, "Cu": 17.9}}, "structure": {"cell": {"a": 3.174, "c": 16.679}, "sites": [["Hf", "1a", 0, 0, 0], ["Hf", "2g", 0, 0, 0.2165], ["Hf", "2g", 0, 0, 0.3987], ["Mn", "2h", 0.5, 0.5, 0.1095], ["Mn", "2h", 0.5, 0.5, 0.3092], ["Cu", "1d", 0.5, 0.5, 0.5]], "relaxed_in": "r²SCAN", "starting_structure": "a calculated one from the Alexandria database"}, "ground_state": {"method": "r²SCAN", "program": "our DFT code", "energy_above_hull_meV_per_atom": 121, "magnetic_order": "antiferromagnetic", "kind_of_order_is_decided_in_this_method": false}, "notes_on_the_results": {"notes": ["The remaining notes are on the crystal's structure and ground state.", "The magnetic order is undecided, since the lowest states are too close to rank with confidence."]}, "run_times": {"this_property": ["Our DFT code, r²SCAN single point with Bader charges (20 atoms, 256 k-points, spin-polarised): 2.3 min on 16 vCPUs (Intel Xeon)."]}}